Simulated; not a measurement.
{"formula": "Ba2InTe4", "space_group": "P-1", "property": "refractive index and optical absorption", "method": {"name": "r²SCAN+rVV10 by independent particles, moved to HSE06's gap, without excitons, local fields, phonons or spin–orbit coupling", "program": "dft", "known_error": "In our tests on 54 crystals with direct gaps over 1.2 eV, it missed the refractive index measured below the gap by 3% on average, while Abbe numbers were about a quarter too high, and absorption near the edge was often only half the measured."}, "notes": ["Local fields, which are strong in a molecule or a molecular ion, would lower the index most along its bonds, and can halve the birefringence. If p, d or f levels of Te form a band edge, spin–orbit coupling mixes them, which can brighten a weak or forbidden transition, though not one that parity forbids, and can shrink the spread between polarisations.", "The onsets share the error of HSE06's gap. In our tests on 150 semiconductors to which it gave 1 to 4 eV, HSE06 missed the measured gap by 0.3 eV on average, and was up to about 1 eV too narrow in ionic ones.", "Coordinates of k are in the reciprocal axes of the conventional cell.", "The remaining notes are on the crystal's structure and ground state.", "Without spin–orbit coupling, a narrow gap in r²SCAN+rVV10 of a compound of Sb, Te, Hg or Tl can be too wide as well as too narrow."], "caution": "Some of these results are doubtful; see the notes after them.", "structure": {"cell": {"a": 6.916, "b": 11.169, "c": 14.346, "alpha": 104.55, "beta": 90.18, "gamma": 91.07}, "sites": [["Ba", "2i", 0.2407, 0.0781, 0.3753], ["Ba", "2i", 0.2533, 0.4411, 0.1119], ["Ba", "2i", 0.2575, 0.6207, 0.4773], ["Ba", "2i", 0.2556, 0.8919, 0.8496], ["In", "2i", 0.146, 0.8026, 0.1056], ["In", "2i", 0.3405, 0.2037, 0.6975], ["Te", "2i", 0.0487, 0.3558, 0.3117], ["Te", "2i", 0.2388, 0.3339, 0.5676], ["Te", "2i", 0.2443, 0.0446, 0.1133], ["Te", "2i", 0.246, 0.6227, 0.9432], ["Te", "2i", 0.2592, 0.2187, 0.8898], ["Te", "2i", 0.2609, 0.9536, 0.6042], ["Te", "2i", 0.2526, 0.7476, 0.2803], ["Te", "2i", 0.4514, 0.3561, 0.3088]], "relaxed_in": "r²SCAN+rVV10", "starting_structure": "a guess, made by putting other elements into another crystal's structure, and relaxing or resizing it with learned potentials"}, "values": {"refractive_index_at_long_wavelengths": 2.68, "electronic_permittivity": 7.21, "refractive_index_at_589_nm": 2.95, "refractive_index_at_589_nm_by_polarisation": {"at 45° from b": 2.88, "at 35° from a": 2.94, "at 20° from c": 3.01}, "birefringence_at_long_wavelengths": 0.154, "birefringence_at_589_nm": 0.128, "abbe_number": null, "onset_of_direct_absorption_at_1_per_μm_eV": 1.22, "onset_above_band_gap_eV": 0.06, "onset_of_direct_absorption_at_10_per_μm_eV": 2.61, "direct_absorption_at_589_nm_per_μm": 3.0, "efficiency_of_an_ideal_solar_cell_0.5_μm_thick_by_direct_absorption_percent": 29.0}, "ground_state": {"method": "r²SCAN+rVV10", "program": "dft", "energy_above_hull_meV_per_atom": 17, "magnetic_order": "none"}, "notes_on_the_results": {"notes": ["Every transition is moved up by 0.39 eV, which makes the least direct gap 1.18 eV, as in HSE06. That is also its band gap, to within 0.02 eV.", "The transition across r²SCAN+rVV10's least direct gap, at the zone-boundary point k = (0.5, 0, 0), is weak: its Kane energy 2|p|²/m is 0.06 eV, as a mean over polarisations. Several states lie at each end, and the Kane energy is summed over those at one end. The first transition at that point whose mean Kane energy is 1 eV or more lies 1.51 eV higher.", "Some polarisation reaches 1 per μm at 1.20 eV, and at 1.86 eV all of them do, a spread of 0.66 eV. The first polarisation lies nearly perpendicular to the ac plane and the last at 23° from b, 38° apart.", "Up to 8 eV, the mean ε₂, smoothed by 0.1 eV, has a peak of 12 at 5.1 eV.", "Light of 589 nm lies above the direct gap, so the index there is the real part of a complex one, which we haven't tested and which can change fast with the wavelength. The mean index rises by 0.3162 from 656 to 486 nm, for an Abbe number of 6.2, which doesn't count, since the crystal absorbs at or near those wavelengths.", "Sunlight (AM1.5G) offers 41.7 mA/cm² above the band gap of 1.17 eV, of which a film 500 nm thick on a mirror, with no reflection at its front, absorbs 36.3. With only the radiative loss of a perfect absorber with that gap, a film's efficiency would be 29.0%.", "Spin–orbit coupling, which is left out, narrows the least direct gap by 0.09 eV, and may move the onsets by as much."]}, "run_times": {"this_property": ["HSE06 single point with band energies (28 atoms, 6 k-points, bands at 7 k-points): 43 s on 32 vCPUs (AMD EPYC).", "r²SCAN+rVV10 single point with independent-particle optics (28 atoms, 36 k-points, 18-point k-mesh for the optics, 413 bands, k·p interpolation between the k-points): 75 s on 16 vCPUs (AMD EPYC).", "r²SCAN+rVV10 single point with independent-particle optics (28 atoms, 36 k-points, 1 k-point for the optics, 88 empty bands): 2.3 min on 16 vCPUs (Intel Xeon).", "Together these used 79 vCPU-minutes."]}}